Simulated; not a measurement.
{"formula": "KZrCl14", "space_group": "P1", "property": "Bader charges", "method": {"name": "r²SCAN+rVV10, with Bader's analysis of the density", "program": "our DFT code", "known_error": "In our tests on over 100 crystals, our DFT code's and VASP's mean charges of an element differed by 0.01 e in the median, and by about 0.3 e at most, in perchlorates, where our DFT code's match a calculation with all the electrons."}, "notes": ["Sites are numbered by element in the order of the structure's list, and are given only where an element's atoms differ by 0.05 e or more.", "A Bader charge is not an oxidation state: in a salt it's usually smaller, and in an alloy it also counts how the atoms share the space.", "Our own script averages the atoms' charges, and gives any maximum of the density on a bond between two like atoms of a non-metal or metalloid to those atoms.", "The remaining notes are on the crystal's structure and ground state.", "Where the moments lie on non-metals, the gap in r²SCAN+rVV10 can be far narrower than a hybrid functional's.", "r²SCAN+rVV10 can choose the wrong magnetic order, or give one to a crystal that really has none."], "caution": "The crystal's structure or ground state is in some doubt; see the notes after the results.", "structure": {"cell": {"a": 7.613, "b": 8.437, "c": 8.237, "alpha": 95.85, "beta": 94.45, "gamma": 115.19}, "sites": [["K", "1a", 0, 0, 0], ["Zr", "1a", 0.2827, 0.6499, 0.8202], ["Cl", "1a", -0.0213, 0.599, 0.9658], ["Cl", "1a", 0.1244, 0.9795, 0.3756], ["Cl", "1a", 0.1139, 0.5866, 0.554], ["Cl", "1a", 0.213, 0.3406, 0.8408], ["Cl", "1a", 0.3404, 0.9638, 0.8358], ["Cl", "1a", 0.3297, 0.7147, 0.1425], ["Cl", "1a", 0.433, 0.466, 0.3063], ["Cl", "1a", 0.5081, 0.2949, 0.4154], ["Cl", "1a", 0.5859, 0.9948, 0.4919], ["Cl", "1a", 0.6154, 0.7141, 0.7927], ["Cl", "1a", 0.676, 0.1476, 0.0626], ["Cl", "1a", 0.8505, 0.7776, 0.3323], ["Cl", "1a", 0.8433, 0.1361, 0.6391], ["Cl", "1a", 0.918, 0.2807, 0.2336]], "relaxed_in": "r²SCAN+rVV10", "starting_structure": "a calculated one from the Alexandria database"}, "values": {"mean_charges_e": {"K": 0.88, "Zr": 2.43, "Cl": -0.24}, "charges_of_unlike_sites_e": {"Cl1": -0.35, "Cl2": -0.03, "Cl3": -0.57, "Cl4": -0.62, "Cl5": -0.61, "Cl6": -0.34, "Cl7": -0.01, "Cl8": 0.01, "Cl9": -0.02, "Cl10": -0.63, "Cl11": -0.02, "Cl12": -0.03, "Cl13": 0.0, "Cl14": -0.07}, "mean_basin_volumes_Å3": {"K": 21.2, "Zr": 11.9, "Cl": 29.9}}, "ground_state": {"method": "r²SCAN+rVV10", "program": "our DFT code", "energy_above_hull_meV_per_atom": 82, "magnetic_order": "ferromagnetic", "kind_of_order_is_decided_in_this_method": false}, "notes_on_the_results": {"notes": ["The basins leave out 4% of the cell, where the density is under 0.001 electrons per bohr³.", "The remaining notes are on the crystal's structure and ground state.", "The crystal's relaxation moved far from the starting structure.", "The magnetic order is undecided, since the lowest states are too close to rank with confidence."]}, "run_times": {"this_property": ["Our DFT code, r²SCAN+rVV10 single point with Bader charges (16 atoms, 96 k-points, spin-polarised): 2.3 min on 16 vCPUs (Intel Xeon)."]}}